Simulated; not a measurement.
{"material": "amorphous HfAl₂O₅", "defect": "Al vacancy", "method": "These results are calculated by density functional theory, in the hybrid HSE06 unless a key names another functional. The film is modelled by 6 periodic cells, with no surface, which were chosen from 8 for a low energy and a wide gap. First the learned potential PET-MAD-S 1.6 quenched them from the melt at about 70 K/ps, with springs to keep hot anions from pairing. r²SCAN then aged each by keeping whichever of over 100 local disturbances lowered it, and r²SCAN+rVV10 relaxed it to zero stress. Plain r²SCAN then relaxed its atoms once more. Each site is a random Al atom of a cell. The film only relaxes about the defect, and isn't melted or annealed with it. The search can move the defect by a bond or more, and to another place at each charge. Our plane-wave PAW DFT code relaxed each charge at fixed volume and spin, first in r²SCAN (500 eV) from distorted starts and from the neighbouring charges' structures, and then in HSE06 (450 eV) from the best of those, at the k-point (¼, ¼, ¼), with Γ too for the band edges. Spin–orbit coupling and zero-point motion are left out. Charged cells have Kumagai and Oba's correction, and vertical levels that of Gake et al., both in our own code, with the film's dielectric constants from perturbation theory in r²SCAN, at Γ in one to three of its cells.", "known_error": "In our tests, mostly on vacancies, H and main-group guests in oxides and nitrides, a site's thermodynamic level in HSE06 moved by 0.05 eV in VASP at the same structures (root mean square), by 0.2 in a cell four times as large, and by 0.2 with 60% more starts, which moved a mean of six sites by 0.1. Most hardly moved, and a few by 1 eV or more. Those starts moved HSE06's vertical levels by 0.4 eV, and formation energies in both HSE06 and r²SCAN by 0.2, apart from two sites in Si₃N₄. Where we compared them, HSE06's gaps of such cells lay from about 1.5 eV under measured ones (SiO₂ and AlN) to about 1 over (Nb₂O₅), so whether a level near an edge is in a real film's gap isn't settled.", "check_against_measurements": "In HSE06, eleven vertical levels in amorphous oxides were 0.9 eV from measured absorption, photoemission and detrapping energies (root mean square), which misses our bar of 0.6, though an absorption also has the attraction that these leave out. The error in a change was 1.2 eV, against 2.1 for predicting none. HSE06's thermodynamic levels in two silicate glasses failed against redox potentials in melts: under 80% of pairs were in order, and changes were worse than predicting none. A melt compensates each charge and these cells don't, and the errors follow the defect's charge, by about 1 eV for each unit.", "definitions": "A level is the Fermi level at which two relaxed charges are equal in energy, whatever barrier lies between them. A vertical level keeps the atoms of its first charge, and has no attraction between electron and hole. Each method's edges are its own highest filled and lowest empty levels of the same cell with nothing added. They can be tail states, and they and the film's own traps can lie on the miscoordinated atoms that a fast quench leaves. U is the level at which a charge gains an electron less that at which it loses one. It is given only at sites where every carrier is on or beside the defect, so its mean needn't be the difference of the mean levels. A carrier counts as spread if under about half of it lies in a sphere of 15 atoms' volume. So small a cell can't hold a shallow, hydrogen-like state. A state with no unpaired electron is spin-restricted. Each method has its own state of each charge, which is the lowest that it found, except that one with a spread carrier has to be 0.7 eV lower to count, and one with a carrier trapped elsewhere 0.5 eV. Charges that weren't tried can be lower, as the film itself can trap further carriers. A bond is any contact within 0.45 Å of the covalent radii's sum that no third atom bridges at over 80°. Formation energies have the Fermi level at the method's own valence edge, and exchange atoms with fcc Al. They leave out what the glass itself gained, where undoing the defect shows a gain. An atom's spin or share is that in its Voronoi cell.", "charges_tried": ["−1", "−2", "−3"], "site": "5 of 6", "place_angstrom": [7.95, 9.86, 1.03], "bonds_of_the_Al_that_was_there_in_r2scan": "O at 1.80, O at 1.81, O at 1.83, O at 1.84, O at 1.94 Å", "the_host_cells_atoms_by_number_of_bonds_in_r2scan": {"Al": {"4": 15, "5": 12, "6": 1}, "Hf": {"5": 1, "6": 10, "7": 3}, "O": {"2": 6, "3": 56, "4": 8}}, "structure_before_relaxing_made_from_the_r2scan_host": {"lattice_angstrom": [[10.618, 0.159, -0.004], [0.159, 11.308, 0.23], [-0.005, 0.229, 10.898]], "positions_angstrom": {"Al1": [0.99, 9.96, 5.15], "Al2": [2.52, 11.26, 3.13], "Al3": [4.6, 9.72, 4.42], "Al4": [9.24, 10.96, 9.61], "Al5": [4.25, 2.27, 3.97], "Al6": [3.45, 5.4, 7.94], "Al7": [0.37, 10.29, 1.71], "Al8": [1.33, 5.86, 6.26], "Al9": [2.02, 4.98, 10.68], "Al10": [8.77, 0.58, 6.3], "Al11": [4.76, 6.37, 10.6], "Al12": [8.96, 1.45, 0.62], "Al13": [5.3, 5.09, 2.77], "Al14": [1.32, 0.73, 10.4], "Al15": [6.18, 1.04, 2.01], "Al16": [0.28, 8.64, 10.12], "Al17": [4.34, 3.21, 1.13], "Al18": [1.11, 1.17, 5.49], "Al19": [1.08, 3.37, 8.15], "Al20": [9.32, 8.65, 3.55], "Al21": [3.36, 9.65, 9.55], "Al22": [10.14, 5.83, 8.77], "Al23": [3.46, 7.29, 4.1], "Al24": [6.49, 0.38, 4.96], "Al25": [2.28, 7.64, 0.85], "Al26": [2.99, 8.5, 6.92], "Al27": [2.62, 1.19, 8.22], "Hf28": [7.99, 7.47, 10.2], "Hf29": [9.93, 8.75, 7.07], "Hf30": [6.82, 5.94, 7.63], "Hf31": [9.13, 1.92, 3.62], "Hf32": [6.51, 9.34, 7.4], "Hf33": [1.32, 2.82, 2.35], "Hf34": [6.52, 7.05, 4.59], "Hf35": [5.72, 0.67, 9.84], "Hf36": [5.57, 2.73, 7.17], "Hf37": [8.48, 2.88, 8.6], "Hf38": [5.12, 9.12, 1.51], "Hf39": [1.18, 5.87, 3.1], "Hf40": [9.1, 4.32, 5.71], "Hf41": [8.8, 5.41, 2.33], "O42": [9.84, 7.03, 2.91], "O43": [-0.4, 8.75, 5.03], "O44": [10.76, 5.18, 5.09], "O45": [4.16, 9.29, 8.01], "O46": [4.97, 4.94, 0.99], "O47": [6.89, 5.74, 3.03], "O48": [3.45, 5.52, 9.72], "O49": [10.42, 11.64, 10.9], "O50": [6.49, 10.65, 1.79], "O51": [8.18, 5.79, 0.59], "O52": [8.33, 10.14, 6.82], "O53": [2.52, 7.51, 2.63], "O54": [5.89, 7.5, 6.52], "O55": [1.64, 2.17, 9.41], "O56": [6.76, 1.24, 6.45], "O57": [10.59, 6.75, 7.27], "O58": [5.05, 4.78, 7.62], "O59": [10.23, 1.65, 1.87], "O60": [4.64, 5.96, 4.13], "O61": [2.31, 4.28, 3.22], "O62": [3.49, 8.68, 5.24], "O63": [6.07, 6.77, 9.51], "O64": [2.81, 6.82, 7.22], "O65": [4.97, 3.37, 2.82], "O66": [10.62, 11.42, 5.97], "O67": [7.7, 8.43, 4.06], "O68": [5.77, 10.23, 5.6], "O69": [8.99, 0.97, 8.14], "O70": [7.84, 5.96, 5.76], "O71": [7.95, 7.96, 8.06], "O72": [8.13, 0.37, 4.42], "O73": [9.1, 2.97, 10.39], "O74": [4.14, 7.57, 0.55], "O75": [10.39, 9.83, 8.73], "O76": [0.83, 8.78, 0.91], "O77": [2.26, -0.05, 4.84], "O78": [2.14, 8.4, 9.92], "O79": [8.38, 5.52, 8.87], "O80": [8.55, 3.84, 3.77], "O81": [9.14, 2.3, 5.74], "O82": [1.06, 10.2, 3.36], "O83": [5.16, 8.28, 3.45], "O84": [6.88, 8.38, 0.8], "O85": [0.81, 4.68, 9.48], "O86": [9.29, 9.92, 2.24], "O87": [1.63, 1.9, 6.98], "O88": [1.64, 6.0, 0.91], "O89": [4.33, 1.43, 8.38], "O90": [7.76, 1.75, 1.97], "O91": [5.18, 1.71, 0.68], "O92": [10.57, 4.48, 2.12], "O93": [4.48, 10.43, 10.74], "O94": [1.75, 0.12, 1.15], "O95": [4.0, 10.35, 2.89], "O96": [7.82, 0.41, 10.65], "O97": [10.08, 7.26, 9.83], "O98": [0.55, 2.11, 4.11], "O99": [2.31, 11.07, 9.36], "O100": [10.04, 3.94, 7.63], "O101": [2.12, 4.47, 7.22], "O102": [8.93, 9.39, 10.57], "O103": [7.35, 3.9, 7.08], "O104": [2.63, 3.32, 0.68], "O105": [5.53, 1.03, 3.66], "O106": [4.38, 2.61, 5.63], "O107": [2.01, 6.57, 4.81], "O108": [2.95, 1.66, 2.95], "O109": [6.58, 10.49, 9.0], "O110": [6.56, 2.34, 9.05], "O111": [1.36, 9.09, 6.71]}}, "gap_in_hse06_ev": 5.74, "gap_in_r2scan_ev": 4.64, "levels": [{"charges": "−1/−2", "above_valence_edge_in_hse06_ev": 2.06, "below_conduction_edge_in_hse06_ev": 3.68, "above_valence_edge_in_r2scan_ev": 0.95}, {"charges": "−2/−3", "above_valence_edge_in_hse06_ev": 2.0, "below_conduction_edge_in_hse06_ev": 3.74, "above_valence_edge_in_r2scan_ev": 1.31}, {"charges": "−1/−3", "above_valence_edge_in_hse06_ev": 2.03, "below_conduction_edge_in_hse06_ev": 3.71, "above_valence_edge_in_r2scan_ev": 1.13}], "vertical_levels": [{"from_charge": "−2", "to_charge": "−3", "above_valence_edge_in_hse06_ev": 4.05, "below_conduction_edge_in_hse06_ev": 1.69}, {"from_charge": "−3", "to_charge": "−2", "above_valence_edge_in_hse06_ev": 0.61, "below_conduction_edge_in_hse06_ev": 5.13}], "u_by_charge_in_hse06_ev": {"−2": -0.05}, "states_in_hse06": [{"charge": "−1", "unpaired_electrons": 0, "carriers": "on or beside the defect", "lowest_of_the_charges_tried_at_fermi_levels": "below 2.03 eV", "formation_energy_in_r2scan_ev": 11.54, "correction_included_in_hse06_ev": 0.3, "new_bonds_between_anions": ["O86–O102 at 1.45 Å"], "other_minima": [{"uncorrected_energy_over_this_in_hse06_ev": 0.49, "unpaired_electrons": 0}, {"uncorrected_energy_over_this_in_hse06_ev": 0.57, "unpaired_electrons": 2}], "unpaired_electrons_tried_in_either_method": [0, 2], "starts": {"HSE06": 3, "r²SCAN": 15}, "largest_force_ev_per_angstrom": 0.016, "relaxed_positions_of_atoms_that_moved_over_0.15_angstrom": {"Al4": [9.34, 11.29, 9.54], "Al7": [0.32, 10.48, 1.74], "Al11": [4.75, 6.52, 10.6], "Al12": [8.77, 1.33, 0.64], "Al15": [6.05, 1.25, 1.94], "Al16": [0.3, 8.7, 10.32], "Al17": [4.34, 3.41, 1.05], "Al20": [9.37, 8.45, 3.49], "Hf28": [7.93, 7.46, 10.36], "Hf33": [1.46, 2.75, 2.29], "Hf35": [5.81, 0.6, 9.98], "Hf37": [8.48, 3.09, 8.79], "Hf38": [5.26, 9.24, 1.46], "Hf41": [8.81, 5.23, 2.29], "O42": [9.85, 6.81, 2.96], "O46": [4.96, 5.11, 1.01], "O49": [10.55, 11.65, 10.8], "O50": [6.24, 10.99, 1.4], "O51": [8.15, 5.65, 0.55], "O59": [9.8, 0.81, 1.98], "O69": [9.05, 1.19, 8.05], "O73": [9.23, 2.91, 10.55], "O75": [10.06, 9.79, 8.97], "O76": [1.22, 9.16, 0.89], "O84": [6.71, 8.19, 0.68], "O86": [9.47, 9.4, 1.88], "O90": [7.64, 1.97, 1.91], "O91": [5.12, 1.94, 0.57], "O92": [10.6, 4.29, 2.1], "O94": [1.68, 0.62, 1.27], "O96": [7.89, 0.48, 10.42], "O98": [0.5, 1.9, 3.91], "O102": [9.42, 8.85, 11.55], "O106": [4.49, 2.7, 5.64], "O108": [3.0, 1.68, 3.14]}}, {"charge": "−2", "unpaired_electrons": 1, "carriers": "on or beside the defect", "formation_energy_in_r2scan_ev": 12.49, "correction_included_in_hse06_ev": 0.84, "atoms_with_most_spin": [{"atom": "O102", "spin": 0.72, "from_where_the_vacancy_was_made_angstrom": 1.9, "bonds": "Al at 1.84, Hf at 2.19, Al at 2.22 Å"}, {"atom": "O75", "spin": 0.23, "from_where_the_vacancy_was_made_angstrom": 3.9, "bonds": "Al at 1.80, Al at 1.89, Hf at 2.10 Å"}], "other_minima": [{"uncorrected_energy_over_this_in_hse06_ev": 0.08, "unpaired_electrons": 1}, {"uncorrected_energy_over_this_in_hse06_ev": 0.88, "unpaired_electrons": 1}], "unpaired_electrons_tried_in_either_method": [1], "starts": {"HSE06": 3, "r²SCAN": 14}, "largest_force_ev_per_angstrom": 0.014, "relaxed_positions_of_atoms_that_moved_over_0.15_angstrom": {"Hf37": [8.4, 2.75, 8.71], "Hf38": [5.34, 9.17, 1.39], "O50": [6.34, 10.9, 1.29], "O67": [7.77, 8.44, 4.2], "O73": [9.22, 3.07, 10.4], "O82": [1.25, 10.1, 3.38], "O84": [6.78, 8.11, 0.66], "O86": [9.46, 10.01, 2.4], "O91": [5.2, 1.91, 0.64], "O96": [7.88, 0.83, 10.31], "O102": [8.87, 9.4, 10.41], "O110": [6.43, 2.44, 9.05]}}, {"charge": "−3", "unpaired_electrons": 0, "lowest_of_the_charges_tried_at_fermi_levels": "above 2.03 eV", "formation_energy_in_r2scan_ev": 13.81, "correction_included_in_hse06_ev": 1.51, "Al_atoms_that_moved_over_1.2_angstrom_and_may_have_moved_the_defect": 1, "other_minima": [{"uncorrected_energy_over_this_in_hse06_ev": 0.1, "unpaired_electrons": 0}], "unpaired_electrons_tried_in_either_method": [0], "starts": {"HSE06": 2, "r²SCAN": 9}, "largest_force_ev_per_angstrom": 0.033, "relaxed_positions_of_atoms_that_moved_over_0.15_angstrom": {"Al4": [9.09, 10.97, 9.71], "Al7": [0.43, 10.28, 1.91], "Al11": [4.78, 6.58, 10.59], "Al16": [0.07, 8.73, 10.24], "Al17": [4.37, 3.4, 1.08], "Al20": [8.9, 9.85, 4.09], "Hf31": [9.21, 1.7, 3.52], "Hf34": [6.67, 7.1, 4.51], "Hf38": [5.24, 9.2, 1.41], "Hf41": [8.86, 5.24, 2.23], "O42": [9.84, 6.68, 3.02], "O43": [-0.5, 8.95, 5.13], "O44": [10.8, 4.97, 5.27], "O46": [4.96, 5.14, 1.0], "O50": [6.3, 10.89, 1.34], "O59": [10.29, 1.89, 1.77], "O67": [7.68, 8.67, 4.08], "O72": [8.03, 0.13, 4.46], "O73": [9.15, 3.1, 10.44], "O74": [3.97, 7.77, 0.38], "O76": [0.68, 8.77, 1.05], "O78": [1.93, 8.53, 9.97], "O80": [8.68, 3.7, 3.68], "O81": [9.04, 2.17, 5.59], "O82": [1.34, 10.03, 3.44], "O84": [6.54, 7.99, 0.68], "O86": [9.55, 10.78, 2.74], "O91": [5.22, 1.94, 0.63], "O92": [10.72, 4.48, 1.95], "O96": [7.83, 0.81, 10.38], "O100": [9.99, 3.73, 7.61], "O105": [5.63, 1.15, 3.59], "O110": [6.44, 2.46, 9.05]}}]}